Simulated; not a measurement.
{"formula": "Au7Sn5", "space_group": "P-1", "property": "orbital make-up of the electronic states", "method": {"name": "r²SCAN, with Löwdin's projections of the states", "program": "our DFT code", "known_error": "In our tests on 61 crystals, our DFT code and VASP agreed within 0.05 eV on a centre and 1 point on a share nine times in ten, but another choice of orbitals often changes a share by 10 to 60% of itself, and typically moves a centre by 0.1 eV, or by 0.3 for an early metal's d and 0.7 for a metal's p."}, "notes": ["Our DFT code projects the states on free atoms' orbitals, made orthogonal by Löwdin's method, and our own script averages over energy, so counts and shares are approximate.", "A shell's centre is the mean energy of the middle 80% of its filled states, over all its element's atoms, and its marks are the means around their 10% and 90% points. Its count includes its share of the bonds, so a formally empty shell has one too.", "Energies are from the Fermi level, and states are counted down to −12 eV, or −17 for Sn 5s and Sn 5p. A shell may have gaps between its marks, so its centre is a mean and needn't be a level. Weight in a distant band can pull a mark far out, and the centre too.", "Densities of states are of both spins, and are converged to about 5%, except beside narrow peaks and in dips. Those at the Fermi level are averaged over about 0.1 eV, so beside a steep edge they take in its tail.", "The rest of the states lies in shells that aren't named, such as most elements' outer s, or in no orbital, as between the atoms. Most metals' empty p shells aren't projected on, so their neighbours' counts and shares take in part of that weight.", "These states are calculated without spin–orbit coupling, which would split Au 5d and Sn 5p."], "values": {"filled_shells": {"Au 5d": {"electrons_per_atom": 9.7, "centre_eV": -4.71, "lower_mark_eV": -6.0, "upper_mark_eV": -3.3}, "Sn 5s": {"electrons_per_atom": 1.7, "centre_eV": -6.98, "lower_mark_eV": -9.7, "upper_mark_eV": -1.6}, "Sn 5p": {"electrons_per_atom": 2.5, "centre_eV": -3.61, "lower_mark_eV": -7.1, "upper_mark_eV": -0.5}}, "states_at_the_fermi_level_per_eV_per_atom": 0.36, "mean_states_per_eV_per_atom_in_ranges_from_the_fermi_level": {"−1.5 to 0 eV": 0.36, "−0.3 to 0 eV": 0.38, "0 to 0.3 eV": 0.37, "0 to 1.5 eV": 0.39}, "shares_at_the_fermi_level_percent": {"Sn 5p": 56, "Au 5d": 13, "Sn 5s": 9, "the rest": 23}, "states_at_the_fermi_level_per_eV_per_atom_of_its_element": {"Au 5d": 0.08, "Sn 5s": 0.075, "Sn 5p": 0.48}}, "structure": {"cell": {"a": 3.957, "b": 6.581, "c": 11.166, "alpha": 73.92, "beta": 82.69, "gamma": 72.4}, "sites": [["Au", "1a", 0, 0, 0], ["Au", "2i", 0.1353, 0.574, 0.7271], ["Au", "2i", 0.1652, 0.1663, 0.5064], ["Au", "2i", 0.1881, 0.7769, 0.2549], ["Sn", "1h", 0.5, 0.5, 0.5], ["Sn", "2i", 0.3599, 0.3285, 0.9587], ["Sn", "2i", 0.4768, 0.8988, 0.7321]], "relaxed_in": "r²SCAN", "starting_structure": "a calculated one from the Alexandria database"}, "ground_state": {"method": "r²SCAN", "program": "our DFT code", "energy_above_hull_meV_per_atom": 72, "magnetic_order": "none"}, "notes_on_the_results": {"notes": ["Within 1.5 eV of the Fermi level the density of states, per eV and atom and averaged over about 0.1 eV, is highest (0.43) at the upper end of that range. Within 1.5 eV of the Fermi level it is lowest (0.34) at −0.85 eV."]}, "run_times": {"this_property": ["Our DFT code, r²SCAN single point with density of states (12 atoms, 240 k-points, 1,188-point k-mesh for the density of states): 66 s on 16 vCPUs (AMD EPYC)."]}}